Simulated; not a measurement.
{"defect": "a dangling bond on Ge, backed by two Si and one Ge", "passivant": "N in place of the Ge", "place": "0.9 Å into the Si₀.₅Ge₀.₅ from interface 1, relaxed Si₀.₅Ge₀.₅(001) under SiO₂", "stack": "SiO₂ on relaxed Si₀.₅Ge₀.₅(001)", "series": ["one dangling bond's passivants (at H106, a dangling bond on Ge, backed by two Si and one Ge) in a stack of SiO₂ on relaxed Si₀.₅Ge₀.₅(001), by the passivant", "N in place of the Ge on the dangling bonds in a stack of SiO₂ on relaxed Si₀.₅Ge₀.₅(001)", "N in place of the X (X is the site's own atom), at the dangling bond that H106 leaves in a stack of SiO₂ on relaxed Si₀.₇₅Ge₀.₂₅(001), and in stacks of the same bonding, by the channel's share of Ge"], "model": "The clean cell has 212 atoms and is 11.1 × 11.1 Å in the plane. It repeats 18 Å of Si₀.₅Ge₀.₅ and 12 Å of amorphous SiO₂, with no vacuum. In the plane the Si₀.₅Ge₀.₅ has r²SCAN's lattice constant (a = 5.550 Å). The alloy is ordered, but its atoms that bond to the film's anions are all Si, and those that bear H are Ge. Its band edges are those of a 16-atom cell, which in r²SCAN lay within 0.06 eV (about 10% of the gap) of the mean of six random 64-atom ones. The film is one small, fully bonded network of about 2.2 g/cm³, which stands in for the glass. The channel's atoms with one, two and three bonds to O number 5, 2 and 1 at interface 1, and 4, 3 and 2 at interface 2. The cell is one of 48 networks that were annealed by switching bonds under a model of springs, with four H atoms on chosen sorts of site. The learned potential PET-MAD relaxed the lowest, and r²SCAN chose among eight for a low energy, a clean gap, a small field in the channel and a usual density. The cell was aged until 47 anneals and pushes with PET-MAD proposed nothing that r²SCAN put 0.01 eV lower. r²SCAN then relaxed its atoms and its period. A real interface has many local structures, and this is only one.", "method": "Plane-wave PAW DFT in our DFT code, with waves that fade out about a cutoff of 510 eV and end at 561, the one k-point (¼, ¼, ¼) and 0.01 eV of Gaussian smearing. The meta-GGA r²SCAN and the screened hybrid HSE06 each relaxed all the atoms, at a fixed lattice. The learned potential PET-MAD, which knows no charge, relaxed 10 starts of the bare defect and 17 with the passivant, and proposed their forms. Rough neutral single points, and then the relaxed states' orbitals, suggested which charges could be stable with the Fermi level between about -1.6 and 2.5 eV on HSE06's scale below. No charge past ±4 was tried, nor past ±2 in a cell that differs from the clean one only by an O atom or an added H. r²SCAN relaxed the likeliest forms, and any that were built by rule, with the charge +3, +2, +1, 0 or −1 when bare and +1, 0, −1 or −2 with the passivant. HSE06 relaxed the lowest of them, and further starts. Each charge's lowest state was then solved again with a free spin and a search for lower electronic states. A charge counts only if it stays at the defect, and its periodic images are removed by this study's own solution of Komsa and Pasquarello's model for layered dielectrics. The single points are only of the charges that HSE06 holds. So small a cell can't show a shallow level. A layer's band edges are calculated apart, in the same functional on a k-mesh, and lined up by the potential at its inner atoms. They are the bulk material's, and lack a thin layer's confinement, though a monolayer's are those of the lone sheet. A crystal's have r²SCAN's shift from spin–orbit coupling, which nothing else has, and a glass's lie in the tails of its bands. No energy has vibrations or temperature.", "known_errors": "Against 10 measured activation energies of H₂'s reaction with dangling bonds and of the H's loss, with zero-point terms, HSE06 was 0.35 eV off on average (16% of their size). That missed our marks, but beat predicting no change between like cases. The others' mean misses were: HISS 0.36 eV (17%), r²SCAN 0.39 eV (18%). At the Si and Ge of a channel, its barriers counted from H₂ in the gas were on average 0.33 eV too low (21%), and its energies to free an H atom 0.48 eV too high (18%). Some of the measured barriers count from H₂ dissolved in the oxide, which could move that first error by 0.1 eV (6%) either way. Those are all in Si, SiGe, SiC or SiO₂, and no other material's, passivant's or step's energy was checked. r²SCAN's anharmonic X–H stretches were on average 2.6% from 12 measured ones, some of them on free surfaces. That failed our check, as it did no better between like cases than predicting no change. Against 10 measured levels of dangling bonds at Si and SiC under SiO₂, HSE06 was 0.58 eV off on average (28% of the gap). That failed our check, as it did no better between like cases than predicting no change. On Si its +1/0 levels were on average 0.31 eV too low (28%), and its 0/−1 levels 0.13 eV too high (12%). On SiC those of a C adatom over a second-layer C, which may not be the measured centre, were 2.01 eV too high (62%). Against 46 measured levels of main-group defects in bulk crystals, placed in the middle of such stacks' channels, HSE06 gave a value for 43, and was 0.13 eV off on average (7% of the gap). That missed our marks, but beat predicting no change between like cases. Against 24 measured levels of transition metals placed likewise, HSE06 was 0.18 eV off on average (13% of the gap). That passed our check. Against 9 measured levels in insulators, which are less surely assigned, HSE06 gave a value for 7, and was 0.54 eV off on average (8% of the insulator's calculated gap), mostly too low. That missed our marks, but beat predicting no change between like cases. Against 36 measured valence offsets at insulators, HSE06 was 0.73 eV off on average (36% of their size), mostly too low. That missed our marks, but beat predicting no change between like cases. HSE06's isotropic hyperfine couplings were a median of 22% from 9 measured ones. That missed our marks, but beat predicting no change between like cases. This stack's HSE06 barrier for electrons from Si₀.₅Ge₀.₅ into amorphous SiO₂, as a mean over its interfaces, is 0.82 eV (27%) under one laboratory's measurement. A 4×4 k-mesh moved r²SCAN's formation energies of seven defects by up to 0.03 eV (about 1%) in a stack on Si that is 12 Å wide, and a Si vacancy's by 0.18 eV (about 5%) in one of 11 Å. The search for forms had one round unless the method says two, and it can miss a lower one, above all in a glass. After one round, a harder search put some charge over 0.1 eV lower in r²SCAN in 18 of 70 random defects, by 0.55 eV on average (19% of those formation energies) and up to 1.3. After two, a third round did so in 8 of 50 others, by 0.47 eV on average (23% of those formation energies) and up to 1.0. A state with fewer than two unpaired electrons had our DFT code's light search for lower electronic states, and its standard one lowered none of 180 such states. In 139 defects, VASP's r²SCAN levels on the same structures differed by 0.02 eV on average (0.8% of the first layer's HSE06 gap). In 73 cases drawn at random, a wider search from another seed found a passivated form over 0.1 eV lower in r²SCAN for 21, by up to 3.44 eV (74% of its binding energy). In 69 cases, VASP's r²SCAN binding energy on the same structures differed by 0.03 eV on average (0.5%).", "notes": ["At a level outside the gap of Si₀.₅Ge₀.₅, one of the two charges would in time give its carrier to those bands. It stays at the defect here, since this thin cell's gap is wider or its own atoms hold it."], "conventions": "Edges, levels and orbitals count from each functional's own valence edge of Si₀.₅Ge₀.₅, where that layer comes nearest to the bare defect. A built-in field makes that edge vary with depth, which moves any energy that changes the charge. A binding energy is what it takes to remove the passivant, and a reaction energy is negative where passivation gives energy off. A solid element has its r²SCAN structure, a dense k-mesh, and no spin unless it's Cr, Mn, Fe, Co or Ni. An energy at an edge or at mid-gap has the Fermi level there in Si₀.₅Ge₀.₅, and each defect in its lowest held charge. Atoms keep their numbers in the clean stack, added ones follow those, and z runs across the layers. Each near atom is at its periodic image nearest the defect, so a bond may cross the cell's edge. An IAO charge is an atom's charge in our DFT code's intrinsic atomic orbitals.", "band_edges_eV": {"HSE06": {"Si₀.₅Ge₀.₅": {"valence": 0.0, "conduction": 0.93}, "amorphous SiO₂": {"valence": -4.28, "conduction": 3.19}}, "HISS": {"Si₀.₅Ge₀.₅": {"valence": 0.0, "conduction": 1.18}, "amorphous SiO₂": {"valence": -4.83, "conduction": 3.71}}, "TASK": {"Si₀.₅Ge₀.₅": {"valence": 0.0, "conduction": 0.9}, "amorphous SiO₂": {"valence": -4.03, "conduction": 4.47}}, "r²SCAN": {"Si₀.₅Ge₀.₅": {"valence": 0.0, "conduction": 0.6}, "amorphous SiO₂": {"valence": -3.65, "conduction": 2.71}}, "G₀W₀ from HSE06, in the bulk crystal, on HSE06's scale, with no like correction to the defect's levels": {"known_error": "G₀W₀'s edges aren't shown to be better than the hybrids'. It has no vertex terms or vibrations, its gap of Si is 1.41 eV, or 26% over the 1.12 measured at room temperature, and a start from r²SCAN made seven crystals' gaps 6 to 15% narrower.", "Si₀.₅Ge₀.₅": {"valence": -0.55, "conduction": 0.62}}}, "reaction_energy_at_mid-gap_eV": {"exchanging atoms with N₂ molecules and Ge": {"HSE06": -0.34, "HISS": -0.47, "r²SCAN": -0.36}}, "effect on the gap of Si₀.₅Ge₀.₅": {"bare, it has a deep level in the gap; with the passivant, it is neutral across the gap": ["HSE06", "HISS", "r²SCAN"], "bare, it has a deep level in the gap; with the passivant, it has a deep level in the gap": ["TASK"]}, "lowest_held_charges_as_the_Fermi_level_rises_through_that_gap": {"bare": {"HSE06": ["0", "−1"], "HISS": ["0", "−1"], "TASK": ["0", "−1"], "r²SCAN": ["0", "−1"]}, "passivated": {"HSE06": ["0"], "HISS": ["0"], "TASK": ["0", "−1", "−2"], "r²SCAN": ["0"]}}, "charge_transition_levels_eV": {"bare": {"+1/0": {"HSE06": -0.4, "HISS": -0.32, "TASK": -0.67}, "0/−1": {"HSE06": 0.3, "HISS": 0.6, "TASK": 0.15, "r²SCAN": 0.09}}, "passivated": {"0/−1, which are never the lowest together in HSE06": {"HSE06": 1.1, "HISS": 1.27, "TASK": 0.82, "r²SCAN": 0.76}, "0/−2": {"HSE06": 1.05, "HISS": 1.26, "TASK": 0.86, "r²SCAN": 0.76}, "−1/−2, which are never the lowest together in HSE06": {"HSE06": 1.01, "HISS": 1.25, "TASK": 0.89, "r²SCAN": 0.75}}}, "agreement_of_the_functionals": {"all_give_the_reaction_with_the_elements_one_sign": true}, "bare_at_mid-gap_in_HSE06": [{"charge": "−1", "net_spin_moment_mu_B": 0, "atoms": [{"atom": "Ge102", "bonds_angstrom": {"Si105": 2.451, "Si94": 2.457, "Ge91": 2.526}, "bond_angles_degrees": [95.3, 95.3, 102.4], "iao_charge": -0.31, "iao_charge_in_the_clean_stack": -0.05}], "largest_move_of_a_host_atom_angstrom": {"within 5 Å": 0.46, "beyond": 0.05}, "localised_orbitals": [{"eV": -0.18, "spin": "both", "filling": 1.0, "share_on_the_near_atoms": 0.66, "largest_shares": {"Ge102": 0.39, "Si94": 0.08}}], "included_correction_for_periodic_images_eV": 0.05}], "passivated_in_HSE06": [{"charge": "0", "net_spin_moment_mu_B": 0, "atoms": [{"atom": "N213", "bonds_angstrom": {"Si105": 1.765, "Si94": 1.796, "Ge91": 2.041}, "bond_angles_degrees": [114.3, 115.9, 124.1], "iao_charge": -0.97}], "new_bonds_angstrom": {"Ge91–N213": 2.04, "Si94–N213": 1.8, "Si105–N213": 1.77}, "largest_move_of_a_host_atom_angstrom": {"within 5 Å": 0.81, "beyond": 0.61}, "included_correction_for_periodic_images_eV": 0.0, "near_atoms_angstrom": {"N213": [0.0, 0.0, 0.0], "Si105": [-0.64, 0.72, 1.48], "Si94": [-0.92, -1.14, -1.04], "Ge91": [1.41, 1.1, -0.99], "O143": [-1.76, 1.8, 1.09], "O209": [0.49, 1.58, 2.26], "O150": [-1.41, -0.16, 2.64], "Si85": [-2.41, 0.01, -2.52], "Si101": [-2.12, -2.8, 0.15], "O158": [2.75, 0.45, 2.25], "Ge88": [0.23, 2.53, -2.64], "Ge86": [0.3, -2.79, -2.44], "O212": [-0.89, -3.49, 1.01], "Si113": [2.03, 1.84, 2.61], "Si103": [-2.49, 2.9, 0.17], "Si81": [3.01, -0.21, -2.4], "Si99": [2.39, 3.15, 0.04]}}, {"charge": "−1", "net_spin_moment_mu_B": 1, "atoms": [{"atom": "N213", "bonds_angstrom": {"Si105": 1.67, "Si94": 1.683}, "bond_angles_degrees": [139.0], "iao_charge": -1.08}, {"atom": "Ge91", "bonds_angstrom": {"Si99": 2.436, "Si81": 2.444, "Ge88": 2.455}, "bond_angles_degrees": [90.8, 105.7, 119.9], "iao_charge": -0.05, "iao_charge_in_the_clean_stack": -0.1}], "new_bonds_angstrom": {"Si94–N213": 1.68, "Si105–N213": 1.67}, "largest_move_of_a_host_atom_angstrom": {"within 5 Å": 0.63, "beyond": 0.61}, "hirshfeld_spins": {"Ge91": 0.35, "N213": 0.15, "Si81": 0.08, "Si99": 0.07}, "hyperfine_couplings_MHz": [{"atom": "Ge91", "isotope": "Ge-73", "isotropic": -268.3, "principal_values": [-300.2, -253.9, -250.8]}, {"atom": "Si81", "isotope": "Si-29", "isotropic": -64.3, "principal_values": [-78.3, -58.8, -55.8]}, {"atom": "N213", "isotope": "N-14", "isotropic": 45.1, "principal_values": [37.2, 37.6, 60.5]}, {"atom": "Si76", "isotope": "Si-29", "isotropic": -45.7, "principal_values": [-54.0, -42.5, -40.6]}], "localised_orbitals": [{"eV": 0.41, "spin": "up", "filling": 1.0, "share_on_the_near_atoms": 0.54, "largest_shares": {"Ge91": 0.3, "N213": 0.13, "Si81": 0.08, "Si99": 0.07}}], "included_correction_for_periodic_images_eV": 0.05}, {"charge": "−2", "net_spin_moment_mu_B": 0, "atoms": [{"atom": "N213", "bonds_angstrom": {"Si105": 1.633, "Si94": 1.65}, "bond_angles_degrees": [152.3], "iao_charge": -1.15}], "new_bonds_angstrom": {"Si94–N213": 1.65, "Si105–N213": 1.63}, "largest_move_of_a_host_atom_angstrom": {"within 5 Å": 0.67, "beyond": 0.66}, "localised_orbitals": [{"eV": 0.68, "spin": "both", "filling": 1.0, "share_on_the_near_atoms": 0.5, "largest_shares": {"Ge91": 0.31, "N213": 0.12, "Si81": 0.08, "Si99": 0.07}}], "included_correction_for_periodic_images_eV": 0.14}], "charges_tried_and_not_held_with_the_passivant": {"HSE06": {"+1": "a hole lay in the stack's own filled states, wholly or in part"}, "r²SCAN": {"+1": "a hole lay in the stack's own filled states, wholly or in part"}}, "run_times": ["r²SCAN relaxation in our DFT code, 10 runs (211 to 212 atoms): 49 to 766 s each on 16 vCPUs (AMD EPYC, Intel Xeon).", "search of the defect's forms with the learned potential PET-MAD, 2 runs (211 atoms): 143 to 203 s each on 16 vCPUs (Intel Xeon).", "r²SCAN single point with a search for lower states in our DFT code, 7 runs (211 to 212 atoms): 142 to 864 s each on 16 vCPUs (AMD EPYC, Intel Xeon).", "r²SCAN rough single points on the proposed forms in our DFT code, 3 runs (211 atoms): 60 to 378 s each on 16 vCPUs (AMD EPYC, Intel Xeon).", "HSE06 relaxation in our DFT code, 4 runs (211 to 212 atoms): 351 to 678 s each on 16 vCPUs (AMD EPYC, Intel Xeon).", "HSE06 single point with a search for lower states in our DFT code, 4 runs (211 to 212 atoms): 34 to 38 s each on one H100.", "HSE06 single point with a search for lower states in our DFT code, 3 runs (211 atoms): 493 to 1,040 s each on 32 vCPUs (AMD EPYC, Intel Xeon).", "HISS single point with a search for lower states in our DFT code, 4 runs (211 to 212 atoms): 46 to 56 s each on one H200.", "TASK single point with a search for lower states in our DFT code, 4 runs (211 to 212 atoms): 108 to 327 s each on 16 vCPUs (AMD EPYC, Intel Xeon).", "r²SCAN relaxation in our DFT code, 12 runs (211 to 212 atoms): 12 to 28 s each on one H100.", "r²SCAN single point with a search for lower states in our DFT code, 3 runs (211 atoms): 12 to 13 s each on one H100.", "HSE06 relaxation in our DFT code, 4 runs (211 atoms): 16 to 26 s each on one H100.", "HISS single point with a search for lower states in our DFT code, 3 runs (211 atoms): 48 to 49 s each on one H100.", "TASK single point with a search for lower states in our DFT code, 3 runs (211 atoms): 11 to 14 s each on one H100."]}